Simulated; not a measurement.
{"formula": "La4RuPd", "space_group": "C2/c", "property": "Mössbauer parameters", "of": {"nucleus": "99Ru"}, "method": {"name": "r²SCAN", "program": "dft", "known_error": "In our tests its isomer shifts missed 11 measured ones by 0.06 mm/s on average, of a range of 1.9."}, "notes": ["The parameters are for atoms at rest. Velocities are for the γ ray of 89.4 keV. The coupling is eQVzz, for the excited level's tabulated quadrupole moment Q of +231 mb (Stone, IAEA, INDC(NDS)-0833, 2021).", "The hyperfine field rests on the calculated magnetic order, leaves out its orbital and dipolar parts, which can be as large, and isn't given as a value. In our tests on two oxides, with parallel spins, it was 0.9 and 2.9 times the measured one.", "The isomer shift is against Ru metal, from the density at the nucleus by a straight line that is fitted to the measured shifts of 11 sites. Four of those are complex ions, which we calculated in salts of our own choice. We haven't compared this nucleus's calculated couplings with measured ones.", "The gradients are those of the magnetic state, whose order, uneven filling of the orbitals or slight distortion can give a site a gradient or an asymmetry that the structure's symmetry forbids."], "caution": "The crystal's structure or ground state is in some doubt; see the notes after the results.", "values": {"sites": {"Ru": {"isomer_shift_mm_per_s": 0.12, "quadrupole_coupling_mm_per_s": 0.87, "Vzz_1e21_V_per_m2": 11.2, "asymmetry": 0.35, "Vzz_axis": "along b", "contact_hyperfine_field_T": null}}}, "structure": {"cell": {"a": 8.674, "b": 12.734, "c": 6.504, "beta": 102.46}, "sites": [["La", "8f", 0.106, 0.1658, 0.0247], ["La", "8f", 0.1882, 0.4175, 0.4397], ["Ru", "4e", 0, 0.0004, 0.25], ["Pd", "4e", 0, 0.6227, 0.25]], "relaxed_in": "r²SCAN", "starting_structure": "a calculated one from the Alexandria database"}, "ground_state": {"method": "r²SCAN", "program": "dft", "energy_above_hull_meV_per_atom": 37, "magnetic_order": "ferromagnetic"}, "notes_on_the_results": {"notes": ["At Ru the calculation gives a contact hyperfine field of −1.9 T, counted as positive along the crystal's net spin moment.", "By Löwdin's projections, Ru's d orbitals hold 7.45 electrons, and dxy + dx²−y² − (dxz + dyz)/2 − dz² is −0.03, with z along the axis of Vzz. These counts move charge from anions to cations, so they compare only between sites with like neighbours, and to about 0.03 electron. A positive imbalance makes Vzz more positive, but uneven p orbitals, which aren't counted, often outweigh it.", "The remaining notes are on the crystal's structure and ground state.", "DFT often gives a metal weak moments that the real one lacks, so this one's may not be real."]}, "run_times": {"this_property": ["r²SCAN single point with electric field gradients, 2 runs (12 atoms, spin-polarised): 83 s (270 k-points) and 3.3 min (576 k-points) on 16 vCPUs (AMD EPYC).", "r²SCAN single point (12 atoms, 270 k-points, spin-polarised): 1.9 min on 16 vCPUs (AMD EPYC).", "Together these used 1.7 vCPU-hours."]}}